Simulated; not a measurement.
{"formula": "Sr2NF", "space_group": "R-3m", "property": "relaxed structure and formation energy", "method": {"name": "r²SCAN", "program": "dft", "known_error": "On compounds other than oxides and halides in our tests, it missed measured formation enthalpies by 0.06 eV per atom and volumes by 1.6% on average. Its competing phases and elements may have used any of our builds. Put on one zero, their energies agreed within 0.13 meV per atom in nine of ten, but about one magnetic run in fifty ended in another state."}, "notes": ["A learned potential took the relaxation's first steps, and DFT finished it. No distortion of lower symmetry was looked for, except any that an order of spins or orbitals brings, so the crystal may be unstable against one.", "The hull is built from a list of measured and predicted phases of these elements, in the same method. Most of those were relaxed by a learned potential and then loosely by DFT, which in a few left the potential's cell as it was.", "The formation energy is relative to fcc Sr (ferromagnetic in r²SCAN, unlike the real metal; the moments lower that metal by about 8 meV per Sr atom), N₂ molecules and F₂ molecules.", "The gap in r²SCAN is typically 20 to 30% too narrow, by our tests."], "structure": {"cell": {"a": 3.772, "c": 18.341}, "sites": [["Sr", "6c", 0, 0, 0.2588], ["N", "3a", 0, 0, 0], ["F", "3b", 0, 0, 0.5]], "relaxed_in": "r²SCAN", "before_relaxation": {"source": "a calculated one from the Alexandria database", "space_group": "R-3m", "cell": {"a": 3.791, "c": 18.741}, "sites": [["Sr", "6c", 0, 0, 0.2597], ["N", "3a", 0, 0, 0], ["F", "3b", 0, 0, 0.5]]}}, "values": {"formation_energy_eV_per_atom": -2.072, "energy_above_hull_meV_per_atom": 0, "cohesive_energy_eV_per_atom": 4.39, "band_gap_eV": 1.94, "gap_is_direct": false, "least_direct_gap_eV": 2.06, "density_g_per_cm3": 4.59, "volume_Å3_per_atom": 18.84, "magnetic_order": "none", "dimensions_of_bonding": 3, "is_polar": false, "nearest_neighbours_Å": {"Sr–N": 2.57, "Sr–F": 2.76}, "neighbours": {"Sr": "3 N at 2.57 Å and 3 F at 2.76 Å [SrN₃F₃ octahedron, angles 86 to 94°]", "N": "6 Sr at 2.57 Å", "F": "6 Sr at 2.76 Å"}, "shortest_distances_of_other_pairs_Å": {"Sr–Sr": 3.49}, "lowest_mixture_of_other_formulas": [{"formula": "SrF2", "space_group": "Fm-3m", "share_of_atoms": 0.375, "formation_energy_eV_per_atom": -4.24, "structure_is_from": "the Materials Project"}, {"formula": "Sr2N", "space_group": "R-3m", "share_of_atoms": 0.375, "formation_energy_eV_per_atom": -0.683, "structure_is_from": "the Materials Project"}, {"formula": "SrN", "space_group": "C2/m", "share_of_atoms": 0.25, "formation_energy_eV_per_atom": -0.679, "structure_is_from": "the Materials Project"}], "energy_above_that_mixture_meV_per_atom": -56}, "notes_on_the_results": {"notes": ["Through its 3 N and 3 F, Sr shares edges with 12 Sr, and corners with 6 Sr (Sr–N/F–Sr 180°).", "Another structure of this formula, one from the Materials Project in space group Cmcm, lies 8 meV per atom above the crystal.", "The relaxed crystal is itself among the listed phases, one built by analogy.", "No moments survive from a start with parallel spins.", "The band gap is indirect, from the zone-boundary point k = (0, 0.5, 1) to Γ. The least direct gap lies at Γ. Here k is in the reciprocal axes of the conventional cell."]}, "run_times": {"relaxation_and_ground_state": ["The learned potential PET-MAD, first guess at the structure, which DFT may not use (4 atoms): 12 s on 4 vCPUs (AMD EPYC).", "r²SCAN single point, 2 runs (4 atoms): 5 s (108 k-points, spin-polarised) and 6 s (500 k-points) on 4 vCPUs (AMD EPYC).", "r²SCAN relaxation (4 atoms, 108 k-points, 5 steps): 7 s on 4 vCPUs (AMD EPYC).", "r²SCAN single point with band energies, 2 runs (4 atoms, 108 k-points): 5 s (bands at 20 k-points) and 8 s (bands at 98 k-points) on 4 vCPUs (AMD EPYC).", "Together these used 2.9 vCPU-minutes."]}}